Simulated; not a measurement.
{"formula": "Y3Ru2", "space_group": "I4/mmm", "property": "electric field gradients and quadrupole couplings", "method": {"name": "r²SCAN+rVV10", "program": "dft", "known_error": "In our tests on 74 crystals, 83 quadrupole couplings of various elements lay typically 10% from the measured ones, and within 25% four times in five, though small ones can be far off."}, "notes": ["The gradients are for atoms at rest. Vzz is the tensor's principal value of largest size. A coupling is the size of eQVzz/h, for the isotope's tabulated quadrupole moment Q (Stone, IAEA, INDC(NDS)-0833, 2021). A site's number counts its element's sites in the structure's order."], "caution": "Some of these results are doubtful; see the notes after them.", "structure": {"cell": {"a": 3.411, "c": 19.299}, "sites": [["Y", "2a", 0, 0, 0], ["Y", "4e", 0, 0, 0.1714], ["Ru", "4e", 0, 0, 0.4085]], "relaxed_in": "r²SCAN+rVV10", "starting_structure": "a guess, made by putting other elements into another crystal's structure, and relaxing or resizing it with learned potentials"}, "values": {"sites": {"Y1": {"Vzz_1e21_V_per_m2": -1.64, "asymmetry": 0.0}, "Y2": {"Vzz_1e21_V_per_m2": 2.79, "asymmetry": 0.0}, "Ru": {"Vzz_1e21_V_per_m2": 2.61, "asymmetry": 0.0, "Vzz_axis": "along c", "isotope": "101Ru", "quadrupole_coupling_size_MHz": 29.0, "highest_NQR_line_MHz": 8.7}}}, "ground_state": {"method": "r²SCAN+rVV10", "program": "dft", "energy_above_hull_meV_per_atom": 0, "magnetic_order": "none"}, "notes_on_the_results": {"notes": ["By Löwdin's projections, Ru's d orbitals hold 7.54 electrons, and dxy + dx²−y² − (dxz + dyz)/2 − dz² is −0.07, with z along the axis of Vzz. These counts move charge from anions to cations, so they compare only between sites with like neighbours, and to about 0.03 electron. A positive imbalance makes Vzz more positive, but uneven p orbitals, which aren't counted, often outweigh it.", "At Y1 and Y2, a coarser mesh of k-points may change the gradient by up to a quarter, or by 0.04 × 10²¹ V/m² where it is small."]}, "run_times": {"this_property": ["r²SCAN+rVV10 single point with electric field gradients (5 atoms, 3,456 k-points): 10 s on 16 vCPUs (AMD EPYC).", "r²SCAN+rVV10 single point with electric field gradients (5 atoms, 2,048 k-points): 24 s on 4 vCPUs (AMD EPYC).", "r²SCAN+rVV10 single point (5 atoms, 800 k-points): 12 s on 4 vCPUs (AMD EPYC).", "Together these used 5.1 vCPU-minutes."]}}